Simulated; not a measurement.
{"film": "amorphous In–Ga–Zn oxide (In:Ga:Zn = 2:1:2)", "defect": "one added H", "method": "Plane-wave PAW DFT in VASP 6.6.1, with the potentials In_d, Ga_d_GW, Zn, O and H, at 450 eV, in a periodic amorphous cell of about 72 metal atoms, made self-consistent at the one k-point (¼, ¼, ¼). Each run begins with a rough one in PBEsol, which in a charged cell gives a BRMIX warning, as it starts from neutral atoms. Every run is a single point at a structure that r²SCAN relaxed in our DFT code, in a cell that a learned potential had quenched. A defect's structure is a minimum from a search about one site. It needn't be the lowest there, nor its charge the stable one. The cell has one defect for about 100 O, and a uniform background cancels any charge. Its O are matched to the perfect film's by the least movement, which also names any vacant site, and a distance from the defect is from the nearest of that site and its H. r²SCAN and LAK are meta-GGAs, and HSE06 is a screened hybrid. A shift is a core electron's binding energy, as XPS sees it, less its element's mean in the perfect cell. An initial-state shift has no hole, and is that of the depth of r²SCAN's 1s level, for the metals too. A shift with the hole comes from the cost in total energy of taking an electron from one atom's O 1s, In 3d, Ga 2p or Zn 2p shell and out of the cell, while the valence electrons relax, without spin, and the atoms and the other core electrons are held. That cost less the 1s level's depth is set against its mean over eight O, or two atoms of that metal, drawn at random from the perfect cell, and the difference is added to the initial-state shift. A defect's cell is aligned with the perfect one on the levels of the half of the atoms that lie furthest from the defect. The atoms described are any hydroxyl's O, the nearest metal to any H on metal and, where electrons are trapped, the nearby metal or pair of metals whose spheres gain most s electrons in r²SCAN. Beside an H, those must also match the metals that hold the electrons in our DFT code. If that leaves no O or no metal, the most changed one is added, which is that within 4 Å whose 1s level the defect moves most, up or down. In, Ga and Zn count as bonded to O within 2.65, 2.35 and 2.5 Å, and to H within 2.45, 2.2 and 2.25, and H to O within 1.3.", "film's_making": "The film is modelled by 7 cubic, periodic and stoichiometric cells of 161 atoms, with no surface and no hydrogen of their own. A learned potential cooled each from a melt, at 10 K/ps from 1,900 to 700 K, at no pressure. 1 more of this film's cells was dropped for beginning to crystallise. r²SCAN relaxed the cells to zero pressure, though a cube keeps a shear stress of about 1 GPa, and aged them: it put a vacancy (neutral, and +2) or a proton at each O, or a hydride beside each metal atom, relaxed, undid that and relaxed again, and kept any form that was over 0.04 eV lower with no O–O or metal–metal bond. A wider search can still find lower ones. A sputtered or ALD film isn't made so, and its structure may differ.", "known_errors": "An initial-state shift can have the wrong sign beside a defect: in our first 450 or so defects, r²SCAN's hole added 0.4 to 1.0 eV at a hydroxyl, and took 0.3 to 1.0 eV from a metal with trapped electrons, 0.2 ± 0.1 from a hydride's metal and 0.1 ± 0.2 from an O beside a vacancy. Beside a charged defect that was alone, with no free carriers, the shifts would be roughly 0.2 eV higher for each positive charge and lower for each negative one, which can be 100% of them, and that isn't added. The few drawn atoms leave the zero of the shifts with a hole unsure by about 0.04 eV, or 8% of a shift of 0.5 eV. In five defects' cells, a cutoff of 600 eV or four k-points moved r²SCAN's shifts by at most 0.01 eV, or 2% of their mean size. Between gases, such shifts were within about 5% of those of PySCF with all electrons, though each metal had only two or three gases. No larger cell was tried, and no second code has repeated a film.", "lab_check": "Against hydroxyls' measured O 1s shifts in eight crystalline hydroxides and oxyhydroxides, r²SCAN's were 14% (0.16 eV) off on average, mostly too small, which passes our bar of 25%. LAK's and HSE06's were 12% off. In amorphous InGaZnO₄, ZnGa₂O₄ and ZnAl₂O₄, seven separations of O 1s from a metal's line, less the same in that metal's own oxide, were 92% (0.23 eV) off in r²SCAN, which misses that bar, though the sources themselves scatter by 0.1 to 0.3 eV. The shifts of metal–metal bonds in GaSe and InSe had the right sign and were 33% too small, but are too few for a test. No shift at a vacancy or a hydride was checked.", "series": "XPS shifts: added H atoms in amorphous In–Ga–Zn oxide (In:Ga:Zn = 2:1:2)", "cell": {"name": "cell 6, site 117", "atoms_with_no_defect": "In28 Ga14 Zn28 O91", "side_Å": 12.82, "film's_density_g/cm³": 6.03}, "charge": "+1", "hydrogen_is": "a hydroxyl", "atoms_within_4_Å_of_the_defect_or_described_below,_by_their_numbers_in_this_cell,_xyz_in_Å": "H 161: 0.00 0.00 0.00; O 117: 0.16 0.70 -0.70; O 147: -0.31 -1.09 1.14; Zn 66: 1.93 1.36 0.14; Zn 52: -1.42 -1.88 -0.39; In 16: -0.93 2.35 0.26; In 7: 0.48 -0.24 -2.58; O 113: 2.53 -0.49 0.63; Ga 36: 1.39 -1.82 1.40; O 97: -2.27 0.96 1.09; Ga 41: -1.57 -0.32 2.25; O 111: 0.79 2.29 1.44; O 125: -0.39 -2.15 -2.01; O 76: 2.33 -1.22 -2.03; O 145: -3.24 -1.10 -0.85; O 85: 1.34 -3.38 0.43; O 103: -1.54 -0.23 -3.46; Ga 30: -3.78 0.40 0.16; O 81: 1.32 1.70 -3.15; O 149: -0.72 3.63 -1.28; Ga 34: 3.54 -1.71 -0.71", "atoms": [{"line": "O 1s of atom 117", "is": "a hydroxyl's O", "neighbours_(and_how_many_O_each_metal_has)": "Zn at 2.07 Å (4 O), In at 2.13 Å (6 O), In at 2.19 Å (5 O); H at 0.998 Å", "from_the_defect_Å": 1.0, "in_the_perfect_film": "Zn at 1.97 Å (4 O), In at 2.04 Å (6 O), In at 2.09 Å (5 O)", "moved_from_there_Å": 0.15, "initial-state_shift_in_r²SCAN_eV": 0.97, "of_which_the_change_from_the_perfect_film_eV": 1.71, "shift_with_the_hole_eV": {"r²SCAN": 1.64, "LAK": 1.76, "HSE06": 1.67}}, {"line": "Zn 2p of atom 66", "is": "the most changed metal within 4 Å", "neighbours": "O at 1.91, 1.97, 2.00 and 2.07 Å; nearest metal Zn at 2.92 Å", "from_the_defect_Å": 2.37, "in_the_perfect_film": "O at 1.96, 1.97, 2.00 and 2.00 Å; nearest metal In at 2.90 Å", "moved_from_there_Å": 0.26, "initial-state_shift_in_r²SCAN_eV": 0.36, "of_which_the_change_from_the_perfect_film_eV": 0.53, "shift_with_the_hole_eV": {"r²SCAN": 0.51, "LAK": 0.53, "HSE06": 0.54}}], "other_atoms_within_4_Å": {"columns": "the atom (and its neighbours), its distance from the defect in Å, its initial-state shift in r²SCAN, and the change in that from the perfect film, in eV", "rows": ["O 147 (Ga2Zn) 1.61 0.92 0.63", "Zn 52 (4 O) 2.39 0.32 0.34", "In 16 (5 O) 2.54 -0.34 0.39", "In 7 (6 O) 2.64 -0.19 0.38", "O 113 (Ga2Zn2) 2.65 0.59 0.12", "Ga 36 (4 O) 2.68 0.44 0.24", "O 97 (InGa2) 2.69 0.42 0.13", "Ga 41 (4 O) 2.76 0.32 0.15", "O 111 (InGaZn) 2.82 -0.01 0.38", "O 125 (In3Zn) 2.97 0.31 0.27", "O 76 (In2GaZn) 3.32 -0.35 0.12", "O 145 (InGaZn2) 3.53 0.43 0.13", "O 85 (InGaZn) 3.66 0.01 0.11", "O 103 (In3Zn) 3.79 0.04 0.14", "Ga 30 (4 O) 3.80 -0.02 0.07", "O 81 (In3Zn) 3.82 0.31 0.15", "O 149 (In2Zn) 3.92 -0.52 0.20", "Ga 34 (5 O) 3.99 0.04 0.08"]}, "initial-state_shifts_in_r²SCAN_of_the_cell's_90_O_other_than_a_hydroxyl's": {"mean_change_from_the_perfect_film_of_the_11_within_4_Å_eV": 0.22, "greatest_eV": {"here": 0.92, "at_the_same_sites_in_the_perfect_film": 0.73}, "number_over_+0.8_eV": {"here": 1, "at_the_same_sites_in_the_perfect_film": 0}}, "rough_addition_to_the_shifts_beside_the_defect_if_it_were_alone,_with_no_background_or_free_carriers,_as_a_point_charge_in_the_film's_calculated_static_permittivity_eV": 0.2, "mean_seconds_for_one_hole_on_16_vCPUs,_with_the_last_two_starting_from_r²SCAN's_orbitals": {"the start in PBEsol": 166, "r²SCAN": 301, "LAK": 400, "HSE06": 2025}, "run_times": ["r²SCAN ground state, with core levels and field gradients, in VASP, 2 runs (161 to 162 atoms): 448 to 481 s each on 16 vCPUs (AMD EPYC, Intel Xeon).", "single points with a core hole in r²SCAN, then LAK, then HSE06, in VASP, 2 runs (162 atoms): 2,754 to 3,032 s each on 16 vCPUs (AMD EPYC, Intel Xeon).", "LAK ground state, with core levels and field gradients, in VASP (162 atoms): 494 s on 16 vCPUs (AMD EPYC).", "HSE06 ground state, with core levels and field gradients, in VASP (162 atoms): 2,879 s on 16 vCPUs (AMD EPYC)."]}